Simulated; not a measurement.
{"formula": "SrCa2Ga2Al2", "space_group": "R-3m", "property": "plasma frequency and Fermi velocity", "method": {"name": "r²SCAN", "program": "The DFT code and BoltzTraP2 26.3.1", "known_error": "In our tests on 28 metals, its plasma frequencies missed the measured ones by 13% in the median and were mostly too high, most of all in the magnets Fe and FeSn, at 1.7 and 2.6 times the measured."}, "notes": ["BoltzTraP2 interpolated the bands from 306 irreducible k-points. The sums over the Fermi surface are at 300 K, without spin–orbit coupling. The plasma frequency is Drude's, unscreened. All electrons are taken to have one mean free path λ, which isn't calculated. Correlations that make electrons heavier are left out."], "caution": "The crystal's structure or ground state is in some doubt; see the notes after the results.", "structure": {"cell": {"a": 4.511, "c": 30.971}, "sites": [["Sr", "3a", 0, 0, 0], ["Ca", "6c", 0, 0, 0.131], ["Ga", "6c", 0, 0, 0.2524], ["Al", "6c", 0, 0, 0.408]], "relaxed_in": "r²SCAN", "starting_structure": "a calculated one from the Alexandria database"}, "values": {"plasma_frequency_eV": 3.11, "rms_fermi_velocity_1e5_m_per_s": 4.53, "resistivity_times_mean_free_path_1e-16_ohm_m2": 24.2, "lowest_plasma_frequency_eV": 2.46, "highest_plasma_frequency_eV": 3.38, "resistivity_times_mean_free_path_along_best_axis_1e-16_ohm_m2": 20.5, "resistivity_times_mean_free_path_along_worst_axis_1e-16_ohm_m2": 38.3}, "ground_state": {"method": "r²SCAN", "program": "dft", "energy_above_hull_meV_per_atom": 82, "magnetic_order": "none"}, "notes_on_the_results": {"notes": ["The plasma frequency is 3.38 eV in the ab plane and 2.46 along c, with a root mean square of 3.11. On their own k-mesh, these sums have 0.47 states per eV and atom at the Fermi level.", "The resistivity times λ is 20.5 × 10⁻¹⁶ Ω m² in the ab plane and 38.3 along c, with a harmonic mean of 24.2.", "The remaining notes are on the crystal's structure and ground state.", "Started from a learned potential's guess instead, DFT relaxes the crystal into another form, with space group R-3m and 29.12 Å³ per atom, which is 21 meV per atom lower, and which the energy above the hull doesn't count."]}, "run_times": {"this_property": ["r²SCAN single point with band energies (7 atoms, 338 k-points, bands at 50 k-points): 34 s on 4 vCPUs (Intel Xeon).", "r²SCAN single point with band energies, 4 runs (7 atoms, 338 k-points): from 11 s (bands at 320 k-points) to 18 s (bands at 144 k-points) on 16 vCPUs (Intel Xeon), summing to 55 s.", "BoltzTraP2, band interpolation and Boltzmann transport, 3 runs (7 atoms, 3 bands): from 3 s (50 irreducible k-points) to 5 s (306 irreducible k-points) on 4 vCPUs (AMD EPYC), summing to 12 s.", "Together these used 18 vCPU-minutes."]}}